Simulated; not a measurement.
{"series": "Ta on Ti in anatase TiO₂", "what_changes": "the dopant's concentration, and with it the shape of its ordered array", "about": "These values are gathered from the members' own records, and the series may have further members that aren't given here. A pair of members is compared in the methods that have both. The methods disagree on it if two put it in opposite orders, each by more than any stated margin, and it's otherwise too close to tell if one is within that margin. Signs are counted likewise. A percentage is null where the mean size is within the margin. Agreement between methods doesn't show that they're right.", "quantities": [{"quantity": "free electrons for each dopant, with holes negative", "methods_and_checks": ["Plane-wave PAW calculations in VASP 6.6.1 (our patched build) of ordered supercells with the undoped lattice, on r²SCAN's structures (with rVV10 in a layered host), with no spin–orbit coupling. Our own script unfolds their bands onto the host's."], "members": [{"member": "1.56% of the Ti sites (4.6×10²⁰ cm⁻³)", "r²SCAN": 1.0, "TASK": 1.0, "LAK": 1.0}, {"member": "3.12% of the Ti sites (9.1×10²⁰ cm⁻³)", "r²SCAN": 1.0, "TASK": 1.0, "LAK": 1.0}, {"member": "6.25% of the Ti sites (1.8×10²¹ cm⁻³)", "HSE06": 1.0, "r²SCAN": 1.0, "TASK": 1.0, "LAK": 1.0}], "agreement": {"margin": 0.15, "all methods": {"on_each_member's_sign": {"agree": 3, "disagree": 0}, "on_each_pair's_order": {"agree": 0, "disagree": 0, "too_close_to_tell": 3}}, "TASK against r²SCAN": {"on_each_member's_sign": {"agree": 3, "disagree": 0}, "on_each_pair's_order": {"agree": 0, "disagree": 0, "too_close_to_tell": 3}, "mean_difference": 0.0, "mean_absolute_difference_as_percent_of_the_mean_size": 0.0, "mean_absolute_difference_in_changes_between_members_as_percent_of_their_mean_size": null}, "LAK against r²SCAN": {"on_each_member's_sign": {"agree": 3, "disagree": 0}, "on_each_pair's_order": {"agree": 0, "disagree": 0, "too_close_to_tell": 3}, "mean_difference": 0.0, "mean_absolute_difference_as_percent_of_the_mean_size": 0.0, "mean_absolute_difference_in_changes_between_members_as_percent_of_their_mean_size": null}}}, {"quantity": "the change in the gap between the host's band edges, at the undoped lattice, in eV", "methods_and_checks": ["Plane-wave PAW calculations in VASP 6.6.1 (our patched build) of ordered supercells with the undoped lattice, on r²SCAN's structures (with rVV10 in a layered host), with no spin–orbit coupling. Our own script unfolds their bands onto the host's. None of these functionals has the carriers' dynamical screening, which narrows a real doped crystal's gap, and only the hybrid has part of their exchange. The gap's narrowing by carriers missed our check: for Si in β-Ga₂O₃ and Zn in GaAs, HSE06 gave only about 12% of that inferred from measurements, and the meta-GGAs about 5%. For 11 isovalent dopants in tetrahedral hosts and In₂O₃, HSE06's change of gap, with the lattice free, always had the measured sign, and a median error of 0.02 eV, or 18% (15 to 34% in the meta-GGAs). It missed our check on the differences between one host's dopants. The array's shape matters. For 147 dopants in two shapes of cell, scaled to one concentration, r²SCAN's change of gap differed by a median of 0.012 eV (28% of it), and for one in ten by over 0.04 eV, or more than its own size. The edges are the host's own, at 0.86 of the way from Γ to X and at Γ, and each is the mean of any states that the dopant splits, at one k-point of the cell. Its own states, a split-off one or another valley may lie further into the gap."], "members": [{"member": "1.56% of the Ti sites (4.6×10²⁰ cm⁻³)", "r²SCAN": 0.035, "TASK": 0.043, "LAK": 0.035}, {"member": "3.12% of the Ti sites (9.1×10²⁰ cm⁻³)", "r²SCAN": 0.068, "TASK": 0.085, "LAK": 0.067}, {"member": "6.25% of the Ti sites (1.8×10²¹ cm⁻³)", "HSE06": -0.008, "r²SCAN": 0.14, "TASK": 0.172, "LAK": 0.145}], "agreement": {"margin": 0.01, "all methods": {"on_each_member's_sign": {"agree": 2, "disagree": 0, "too_close_to_tell": 1}, "on_each_pair's_order": {"agree": 3, "disagree": 0}}, "TASK against r²SCAN": {"on_each_member's_sign": {"agree": 3, "disagree": 0}, "on_each_pair's_order": {"agree": 3, "disagree": 0}, "mean_difference": 0.019, "mean_absolute_difference_as_percent_of_the_mean_size": 23.5, "mean_absolute_difference_in_changes_between_members_as_percent_of_their_mean_size": 22.9}, "LAK against r²SCAN": {"on_each_member's_sign": {"agree": 3, "disagree": 0}, "on_each_pair's_order": {"agree": 3, "disagree": 0}, "mean_difference": 0.00133, "mean_absolute_difference_as_percent_of_the_mean_size": 2.5, "mean_absolute_difference_in_changes_between_members_as_percent_of_their_mean_size": 5.7}}}, {"quantity": "the change in the gap once the lattice is free, in eV", "methods_and_checks": ["Plane-wave PAW calculations in VASP 6.6.1 (our patched build) of ordered supercells with the undoped lattice, on r²SCAN's structures (with rVV10 in a layered host), with no spin–orbit coupling. Our own script unfolds their bands onto the host's. None of these functionals has the carriers' dynamical screening, which narrows a real doped crystal's gap, and only the hybrid has part of their exchange. The gap's narrowing by carriers missed our check: for Si in β-Ga₂O₃ and Zn in GaAs, HSE06 gave only about 12% of that inferred from measurements, and the meta-GGAs about 5%. For 11 isovalent dopants in tetrahedral hosts and In₂O₃, HSE06's change of gap, with the lattice free, always had the measured sign, and a median error of 0.02 eV, or 18% (15 to 34% in the meta-GGAs). It missed our check on the differences between one host's dopants. The array's shape matters. For 147 dopants in two shapes of cell, scaled to one concentration, r²SCAN's change of gap differed by a median of 0.012 eV (28% of it), and for one in ten by over 0.04 eV, or more than its own size. The edges are the host's own, at 0.86 of the way from Γ to X and at Γ, and each is the mean of any states that the dopant splits, at one k-point of the cell. Its own states, a split-off one or another valley may lie further into the gap. To that is added the undoped host's change of gap, in r²SCAN, under the strain that would free the doped cell."], "members": [{"member": "1.56% of the Ti sites (4.6×10²⁰ cm⁻³)", "r²SCAN": 0.025, "TASK": 0.034, "LAK": 0.026}, {"member": "3.12% of the Ti sites (9.1×10²⁰ cm⁻³)", "r²SCAN": 0.05, "TASK": 0.067, "LAK": 0.049}, {"member": "6.25% of the Ti sites (1.8×10²¹ cm⁻³)", "HSE06": -0.043, "r²SCAN": 0.105, "TASK": 0.137, "LAK": 0.109}], "agreement": {"margin": 0.01, "all methods": {"on_each_member's_sign": {"agree": 2, "disagree": 1}, "on_each_pair's_order": {"agree": 3, "disagree": 0}}, "TASK against r²SCAN": {"on_each_member's_sign": {"agree": 3, "disagree": 0}, "on_each_pair's_order": {"agree": 3, "disagree": 0}, "mean_difference": 0.0193, "mean_absolute_difference_as_percent_of_the_mean_size": 32.2, "mean_absolute_difference_in_changes_between_members_as_percent_of_their_mean_size": 28.8}, "LAK against r²SCAN": {"on_each_member's_sign": {"agree": 3, "disagree": 0}, "on_each_pair's_order": {"agree": 3, "disagree": 0}, "mean_difference": 0.00133, "mean_absolute_difference_as_percent_of_the_mean_size": 3.3, "mean_absolute_difference_in_changes_between_members_as_percent_of_their_mean_size": 6.3}}}, {"quantity": "the Fermi level's depth into the conduction band, in eV", "methods_and_checks": ["Plane-wave PAW calculations in VASP 6.6.1 (our patched build) of ordered supercells with the undoped lattice, on r²SCAN's structures (with rVV10 in a layered host), with no spin–orbit coupling. Our own script unfolds their bands onto the host's. The rise of the absorption edge, or of the Fermi level over the valence edge, missed our check: for 10 donors in oxides and GaN, HSE06's was always above the measured one, by a median of 0.24 eV, or 82%, and the meta-GGAs' by 0.23 to 0.29 eV. It had the right order in 39 of the 41 pairs of one lab's samples that differ by over 0.05 eV. Between two shapes of cell, for 120 donors and acceptors in r²SCAN, the dopant's effect on the Fermi level differed by a median of 0.006 eV (2% of its depth), and for one in ten by over 0.04 eV (9%). Its effect on the mass differed by under 4% of the mass for nine in ten."], "members": [{"member": "1.56% of the Ti sites (4.6×10²⁰ cm⁻³)", "r²SCAN": 0.212, "TASK": 0.201, "LAK": 0.205}, {"member": "3.12% of the Ti sites (9.1×10²⁰ cm⁻³)", "r²SCAN": 0.318, "TASK": 0.304, "LAK": 0.309}, {"member": "6.25% of the Ti sites (1.8×10²¹ cm⁻³)", "HSE06": 0.55, "r²SCAN": 0.458, "TASK": 0.442, "LAK": 0.446}], "agreement": {"margin": 0.03, "all methods": {"on_each_member's_sign": {"agree": 3, "disagree": 0}, "on_each_pair's_order": {"agree": 3, "disagree": 0}}, "TASK against r²SCAN": {"on_each_member's_sign": {"agree": 3, "disagree": 0}, "on_each_pair's_order": {"agree": 3, "disagree": 0}, "mean_difference": -0.0137, "mean_absolute_difference_as_percent_of_the_mean_size": 4.1, "mean_absolute_difference_in_changes_between_members_as_percent_of_their_mean_size": 2.0}, "LAK against r²SCAN": {"on_each_member's_sign": {"agree": 3, "disagree": 0}, "on_each_pair's_order": {"agree": 3, "disagree": 0}, "mean_difference": -0.00933, "mean_absolute_difference_as_percent_of_the_mean_size": 2.8, "mean_absolute_difference_in_changes_between_members_as_percent_of_their_mean_size": 2.0}}}, {"quantity": "the electrons' optical mass, in free electron masses", "methods_and_checks": ["Plane-wave PAW calculations in VASP 6.6.1 (our patched build) of ordered supercells with the undoped lattice, on r²SCAN's structures (with rVV10 in a layered host), with no spin–orbit coupling. Our own script unfolds their bands onto the host's. The masses missed our check against measured plasma energies: for 10 pairs of host and dopant, HSE06's median error was 32%, and the meta-GGAs' 19 to 34%. In HSE06, Mo in In₂O₃ got no mass, and counts as a miss. P in Ge was within 1%, Sn in In₂O₃ about 10% too light, C in GaAs 45% too heavy, and Nb in SrTiO₃ 65% too light. Two labs' masses for Al in ZnO themselves differ by a factor of 1.8. Between two shapes of cell, for 120 donors and acceptors in r²SCAN, the dopant's effect on the Fermi level differed by a median of 0.006 eV (2% of its depth), and for one in ten by over 0.04 eV (9%). Its effect on the mass differed by under 4% of the mass for nine in ten."], "members": [{"member": "1.56% of the Ti sites (4.6×10²⁰ cm⁻³)", "r²SCAN": 0.773, "TASK": 0.813, "LAK": 0.803}, {"member": "3.12% of the Ti sites (9.1×10²⁰ cm⁻³)", "r²SCAN": 0.877, "TASK": 0.909, "LAK": 0.904}, {"member": "6.25% of the Ti sites (1.8×10²¹ cm⁻³)", "HSE06": 0.937, "r²SCAN": 1.1, "TASK": 1.11, "LAK": 1.13}], "agreement": {"margin": 0.07, "all methods": {"on_each_member's_sign": {"agree": 3, "disagree": 0}, "on_each_pair's_order": {"agree": 3, "disagree": 0}}, "TASK against r²SCAN": {"on_each_member's_sign": {"agree": 3, "disagree": 0}, "on_each_pair's_order": {"agree": 3, "disagree": 0}, "mean_difference": 0.0273, "mean_absolute_difference_as_percent_of_the_mean_size": 3.0, "mean_absolute_difference_in_changes_between_members_as_percent_of_their_mean_size": 9.2}, "LAK against r²SCAN": {"on_each_member's_sign": {"agree": 3, "disagree": 0}, "on_each_pair's_order": {"agree": 3, "disagree": 0}, "mean_difference": 0.029, "mean_absolute_difference_as_percent_of_the_mean_size": 3.2, "mean_absolute_difference_in_changes_between_members_as_percent_of_their_mean_size": 0.9}}}, {"quantity": "the electrons' optical mass over that of the undoped host's rigid bands with as many, less one, in %", "methods_and_checks": ["Plane-wave PAW calculations in VASP 6.6.1 (our patched build) of ordered supercells with the undoped lattice, on r²SCAN's structures (with rVV10 in a layered host), with no spin–orbit coupling. Our own script unfolds their bands onto the host's. Between two shapes of cell, for 120 donors and acceptors in r²SCAN, the dopant's effect on the Fermi level differed by a median of 0.006 eV (2% of its depth), and for one in ten by over 0.04 eV (9%). Its effect on the mass differed by under 4% of the mass for nine in ten."], "members": [{"member": "1.56% of the Ti sites (4.6×10²⁰ cm⁻³)", "r²SCAN": 0.0, "TASK": 0.0, "LAK": 0.0}, {"member": "3.12% of the Ti sites (9.1×10²⁰ cm⁻³)", "r²SCAN": 0.0, "TASK": 0.0, "LAK": 0.0}, {"member": "6.25% of the Ti sites (1.8×10²¹ cm⁻³)", "HSE06": -7.0, "r²SCAN": -1.0, "TASK": -1.0, "LAK": -1.0}], "agreement": {"margin": 8.0, "all methods": {"on_each_member's_sign": {"agree": 0, "disagree": 0, "too_close_to_tell": 3}, "on_each_pair's_order": {"agree": 0, "disagree": 0, "too_close_to_tell": 3}}, "TASK against r²SCAN": {"on_each_member's_sign": {"agree": 0, "disagree": 0, "too_close_to_tell": 3}, "on_each_pair's_order": {"agree": 0, "disagree": 0, "too_close_to_tell": 3}, "mean_difference": 0.0, "mean_absolute_difference_as_percent_of_the_mean_size": null, "mean_absolute_difference_in_changes_between_members_as_percent_of_their_mean_size": null}, "LAK against r²SCAN": {"on_each_member's_sign": {"agree": 0, "disagree": 0, "too_close_to_tell": 3}, "on_each_pair's_order": {"agree": 0, "disagree": 0, "too_close_to_tell": 3}, "mean_difference": 0.0, "mean_absolute_difference_as_percent_of_the_mean_size": null, "mean_absolute_difference_in_changes_between_members_as_percent_of_their_mean_size": null}}}, {"quantity": "the lattice's mean linear strain over the dopants' density, in Å³", "methods_and_checks": ["r²SCAN in VASP 6.6.1 (our patched build): the stress of an ordered supercell, relaxed at the undoped lattice, over the host's stiffness. Against measured lattices, for 17 dopants in Si, Ge, diamond, GaAs, GaSb and two oxides, the median error in the strain over the dopants' density was 0.25 Å³, or 9%, with every sign right, which passed our check. In those oxides, Nb's in SrTiO₃ was 1% too large, and Sn's in In₂O₃ 37% too small. It has no layered host."], "members": [{"member": "1.56% of the Ti sites (4.6×10²⁰ cm⁻³)", "r²SCAN": 1.55}, {"member": "3.12% of the Ti sites (9.1×10²⁰ cm⁻³)", "r²SCAN": 1.58}, {"member": "6.25% of the Ti sites (1.8×10²¹ cm⁻³)", "r²SCAN": 1.67}]}]}